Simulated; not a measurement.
{"formula": "Cs2CdZnCl6", "space_group": "Fm-3m", "property": "spin–orbit splittings at the band edges", "method": {"name": "r²SCAN with spin–orbit coupling", "program": "dft", "known_error": "In our tests on 11 semiconductors with no atom heavier than tellurium, r²SCAN's split-off energies were typically 5% under the measured ones (in Carrier and Wei, arXiv:cond-mat/0403409), while its gaps are usually too narrow, and its spin splittings have had only one test against measurement (Sakano et al., arXiv:1205.3005)."}, "notes": ["The bands, and so the gap, were made self-consistent with spin–orbit coupling, with no atom moved.", "The crystal has an inversion, which with time reversal keeps every level twofold, so no band's spins are split.", "The remaining notes are on the crystal's structure and ground state.", "The gap of a halide in r²SCAN+rVV10 is typically 25 to 35% too narrow, by our tests."], "values": {"r²SCAN_gap_without_the_coupling_eV": 2.39, "r²SCAN_gap_with_the_coupling_eV": 2.38, "valence_top_at": "Γ", "conduction_bottom_at": "Γ", "valence_spin_splitting_meV": 0, "valence_spin_splitting_coefficient_α_eV_Å": 0, "conduction_spin_splitting_meV": 0, "conduction_spin_splitting_coefficient_α_eV_Å": 0}, "structure": {"cell": {"a": 10.182}, "sites": [["Cs", "8c", 0.25, 0.25, 0.25], ["Cd", "4a", 0, 0, 0], ["Zn", "4b", 0.5, 0.5, 0.5], ["Cl", "24e", 0.2577, 0, 0]], "relaxed_in": "r²SCAN+rVV10", "starting_structure": "a calculated one from the Alexandria database"}, "ground_state": {"method": "r²SCAN+rVV10", "program": "dft", "energy_above_hull_meV_per_atom": 21, "magnetic_order": "none"}, "notes_on_the_results": {"notes": ["Without the coupling, neither edge is a threefold level that lies clear of the other bands, so no split-off energy is given."]}, "run_times": {"this_property": ["r²SCAN single point, 2 runs (10 atoms): 7 s (4×4×4 k-mesh) and 11 s (6×6×6 k-mesh) on 4 vCPUs.", "r²SCAN single point with band energies, 2 runs (10 atoms, 4×4×4 k-mesh): 5 s (bands at 20 k-points) and 7 s (bands at 2 k-points) on 4 vCPUs.", "r²SCAN+SOC single point with band energies (10 atoms, 4×4×4 k-mesh, with a search for the band edges over many further k-points): 7 s on 16 vCPUs (Intel Xeon).", "Together these used 3.9 vCPU-minutes."]}}